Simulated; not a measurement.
{"formula": "Sr3Mg7Sn4", "space_group": "C2/m", "property": "plasma frequency and Fermi velocity", "method": {"name": "r²SCAN", "program": "The DFT code and BoltzTraP2 26.3.1", "known_error": "In our tests on 28 metals, its plasma frequencies missed the measured ones by 13% in the median and were mostly too high, most of all in the magnets Fe and FeSn, at 1.7 and 2.6 times the measured."}, "notes": ["BoltzTraP2 interpolated the bands from 157 irreducible k-points. The sums over the Fermi surface are at 300 K, without spin–orbit coupling. The plasma frequency is Drude's, unscreened. All electrons are taken to have one mean free path λ, which isn't calculated. Correlations that make electrons heavier are left out."], "values": {"plasma_frequency_eV": 2.07, "rms_fermi_velocity_1e5_m_per_s": 3.84, "resistivity_times_mean_free_path_1e-16_ohm_m2": 47.8, "lowest_plasma_frequency_eV": 1.73, "highest_plasma_frequency_eV": 2.37, "resistivity_times_mean_free_path_along_best_axis_1e-16_ohm_m2": 40.2, "resistivity_times_mean_free_path_along_worst_axis_1e-16_ohm_m2": 64.5}, "structure": {"cell": {"a": 17.964, "b": 4.743, "c": 10.985, "beta": 124.84}, "sites": [["Sr", "2a", 0, 0, 0], ["Sr", "4i", 0.3038, 0, 0.2994], ["Mg", "2c", 0, 0, 0.5], ["Mg", "4i", 0.1604, 0, 0.4297], ["Mg", "4i", 0.3215, 0, 0.9786], ["Mg", "4i", 0.492, 0, 0.6941], ["Sn", "4i", 0.1214, 0, 0.837], ["Sn", "4i", 0.3451, 0, 0.7322]], "relaxed_in": "r²SCAN", "starting_structure": "a calculated one from the Alexandria database"}, "ground_state": {"method": "r²SCAN", "program": "dft", "energy_above_hull_meV_per_atom": 33, "magnetic_order": "none"}, "notes_on_the_results": {"notes": ["The plasma frequency is 2.37 eV along b, 2.08 at 18° from [101] and 1.73 at 14° from [10−1], with a root mean square of 2.07. On their own k-mesh, these sums have 0.31 states per eV and atom at the Fermi level.", "The resistivity times λ is 40.2 × 10⁻¹⁶ Ω m² along b, 44.7 at 22° from [101] and 64.5 at 10° from [10−1], with a harmonic mean of 47.8."]}, "run_times": {"this_property": ["r²SCAN single point with band energies, 3 runs (14 atoms, 135 k-points): from 9 s (bands at 64 k-points) to 56 s (bands at 320 k-points) on 16 vCPUs (AMD EPYC), summing to 85 s.", "BoltzTraP2, band interpolation and Boltzmann transport, 2 runs (14 atoms, 6 bands): 2 s (64 irreducible k-points) and 3 s (157 irreducible k-points) on 4 vCPUs (AMD EPYC).", "Together these used 23 vCPU-minutes."]}}